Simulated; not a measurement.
{"formula": "CoPtCrO6", "space_group": "C2/c", "property": "a calculation that gave no result", "of": {"calculation": "magnetocrystalline anisotropy", "settings": {"functional": "r2SCAN", "self-consistent": false}}, "method": {"name": "magnetocrystalline anisotropy, for the crystal as relaxed in r²SCAN+U (U = 2.3 eV on Co and 1 eV on Cr)", "program": "dft"}, "notes": ["The remaining notes are on the crystal's structure and ground state.", "The crystal's structure is within 0.1 Å of space group P-31c.", "r²SCAN+U can choose the wrong magnetic order, or give one to a crystal that really has none.", "With a U, an order of the d orbitals can distort a crystal far more than it really does."], "caution": "The crystal's structure or ground state is in some doubt; see the notes after the results.", "structure": {"cell": {"a": 4.972, "b": 8.553, "c": 8.561, "beta": 90.25}, "sites": [["Co", "4a", 0, 0, 0], ["Pt", "4e", 0, 0.332, 0.25], ["Cr", "4e", 0, 0.6683, 0.25], ["O", "8f", 0.156, 0.4945, 0.629], ["O", "8f", 0.1633, 0.1737, 0.6271], ["O", "8f", 0.1799, 0.1676, 0.1262]], "relaxed_in": "r²SCAN+U (U = 2.3 eV on Co and 1 eV on Cr)", "starting_structure": "a calculated one from the Alexandria database"}, "ground_state": {"method": "r²SCAN+U", "program": "dft", "energy_above_hull_meV_per_atom": 148, "magnetic_order": "ferrimagnetic", "kind_of_order_is_decided_in_this_method": false}, "notes_on_the_results": {"notes": ["The anisotropy is not settled, since the spins' response to spin–orbit coupling comes out unstable. An unstable response may be the method's fault, or the calculated collinear order may be no minimum.", "The remaining notes are on the crystal's structure and ground state.", "The crystal's relaxation began in space group P-31c with 18 atoms in the primitive cell, and didn't keep that symmetry.", "The magnetic order is undecided, since the states that were compared may fill their orbitals differently.", "The crystal comes out as a metal with its U, which suits insulators: a U favours moments, and an order of charges or orbitals that would open a gap can be missed."]}, "run_times": {"this_calculation": ["r²SCAN single point with force-theorem magnetic anisotropy, stopped by an error, 3 runs (18 atoms, 256 k-points, spin-polarised): 2.7 to 3.9 min each on 16 vCPUs, summing to 9.8 min."]}}